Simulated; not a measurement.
{"formula": "TlSrSbI6", "space_group": "P312", "property": "band gap", "method": {"name": "HSE06, without phonons or spin–orbit coupling, but for the values that name the coupling", "program": "dft", "known_error": "In our tests on ten halides of Tl or Pb, HSE06 without spin–orbit coupling missed the measured gap by 0.3 eV on average, either way."}, "notes": ["HSE06's band edges were sought on its k-mesh, at points where the ground state's bands lie at or near their edges, and where its own levels pointed to a narrower gap. So a place that symmetry doesn't fix is usually taken from those bands, and is only rough.", "The change that spin–orbit coupling makes to the gap is from HSE06 made self-consistent with it.", "In our tests on five halides of Tl or Pb, HSE06's gap with the coupling was 0.4 to 1.0 eV narrower than the measured one.", "Coordinates of k are in the reciprocal axes of the conventional cell."], "structure": {"cell": {"a": 8.022, "c": 7.325}, "sites": [["Tl", "1a", 0, 0, 0], ["Sr", "1d", "1/3", "2/3", 0.5], ["Sb", "1f", "2/3", "1/3", 0.5], ["I", "6l", 0.369, 0.0219, 0.7452]], "relaxed_in": "r²SCAN+rVV10", "starting_structure": "a calculated one from the Alexandria database"}, "values": {"band_gap_eV": 2.41, "gap_type": "indirect", "valence_top_at": "Γ", "conduction_bottom_at": "A", "least_direct_gap_eV": 2.78, "least_direct_gap_at": "near k = (0.07, 0.07, 0.34)", "band_gap_with_spin_orbit_eV": 1.94, "least_direct_gap_with_spin_orbit_eV": 2.29}, "ground_state": {"method": "r²SCAN+rVV10", "program": "dft", "energy_above_hull_meV_per_atom": 47, "band_gap_eV": 2.08, "band_gap_with_spin_orbit_eV": 1.64, "magnetic_order": "none"}, "run_times": {"this_property": ["HSE06 single point with band energies, 2 runs (9 atoms): 44 s (12 k-points, bands at 3 k-points) and 79 s (36 k-points, bands at 4 k-points) on 16 vCPUs (Intel Xeon).", "HSE06+SOC single point with band energies (9 atoms, 12 k-points, bands at 3 k-points): 2.7 min on 32 vCPUs (Intel Xeon).", "Together these used 2.0 vCPU-hours."]}}